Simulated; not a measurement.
{"formula": "Gd4GaSbS9", "space_group": "Aea2", "property": "the f ion's valence, multiplet and levels, and the gap that they leave", "method": {"name": "the Hubbard-I limit, starting from the crystal as relaxed in r²SCAN", "program": "Elk 10.2.4; Quantum ESPRESSO 7.5 for the free ion's tabulated level and orbital", "run_in": "PBEsol", "as_run": ["Hubbard-I limit, from all-electron PBEsol without spin in Elk, with Gd's 4f electrons held in its core. The model omits their mixing with the bands, and their crystal field. The count is changed on every Gd at once, so a dilute one's levels may differ."], "by_quantity": ["effective moment of the f ion: the free ion's multiplets, at 300 K", "position of the lowest empty 4f level, valence of the f ion: Hubbard-I limit"], "in_general": "All-electron PBEsol holds the f electrons in the core. Half an electron more or fewer gives the energy to gain or lose one. The free ion's multiplets are added, scaled to the lanthanides' measured spectra and ionisation energies (NIST). Mixing, crystal field and relaxation are left out. The loss energy is within 0.4 eV of EuO's and Ce₂O₃'s measured gaps, the gain energy 1 eV under Eu₂O₃'s (arXiv:1203.6771, cond-mat/0503667). Elk gives the crystal's levels, Quantum ESPRESSO the free ion's level and orbital, and TRIQS its multiplets. Our own scripts integrate the orbital's repulsion, add these up and choose the valence.", "caveats": ["PBEsol puts the filled bands too high.", "The f level, and any gap that it sets, moves by about 0.3 eV with the size of the sphere in which the f electrons are held."]}, "notes": ["Hubbard-I limit, from all-electron PBEsol without spin in Elk, with Gd's 4f electrons held in its core. The model omits their mixing with the bands, and their crystal field. The count is changed on every Gd at once, so a dilute one's levels may differ.", "The free ion's ground multiplet is ⁸S7/2, with g = 1.99 and a saturated moment of 7.0 μB, and the next lies 3.7 eV higher. Its effective moment at 300 K is 7.9 μB."], "values": {"f_ion's_valence_in_the_Hubbard-I_limit": 3, "energy_to_lift_an_f_electron_into_the_empty_bands_in_the_Hubbard-I_limit_in_eV": 9.0, "energy_to_bring_an_electron_from_the_filled_bands_into_the_f_shell_in_the_Hubbard-I_limit_in_eV": 6.1, "gap_in_the_Hubbard-I_limit_where_it_is_zero_or_a_4f_level_sets_it_in_eV": null, "PBEsol_gap_of_the_bands_other_than_f_at_the_valence_in_the_Hubbard-I_limit_in_eV": 2.1, "free_f_ion's_effective_moment_at_300_K_in_μB": 7.9}, "structure": {"cell": {"a": 13.603, "b": 13.979, "c": 14.227}, "sites": [["Gd", "8b", 0.0995, 0.1719, 0], ["Gd", "8b", 0.1041, 0.1102, 0.4509], ["Gd", "8b", 0.185, 0.1661, 0.718], ["Gd", "8b", 0.1878, 0.3906, 0.4909], ["Ga", "8b", 0.0909, 0.3951, 0.227], ["Sb", "8b", 0.1141, 0.4213, 0.7633], ["S", "4a", 0, 0, 0.0069], ["S", "4a", 0, 0, 0.6359], ["S", "8b", 0.011, 0.1925, 0.8198], ["S", "8b", 0.0697, 0.2536, 0.5747], ["S", "8b", 0.0812, 0.0936, 0.2543], ["S", "8b", 0.0997, 0.4097, 0.935], ["S", "8b", 0.1882, 0.3019, 0.1324], ["S", "8b", 0.1977, 0.4865, 0.3143], ["S", "8b", 0.2451, 0.2326, 0.3861], ["S", "8b", 0.247, 0.0581, 0.0702]], "relaxed_in": "r²SCAN", "starting_structure": "a measured one from the Crystallography Open Database"}, "notes_on_the_results": {"notes": ["Gd is trivalent here, with seven 4f electrons. For each Gd, it would cost 9.0 eV to lift one into the empty bands and 6.1 eV to bring one in from the filled bands.", "With trivalent Gd, the other bands have a gap of 2.1 eV, which PBEsol usually makes 1 to 2 eV too small. PBEsol puts the filled bands too high. With Eu³⁺ filling the cells of 15 hosts, the cost of gaining an electron came out 0.2 to 2 eV under the peak of its charge-transfer absorption in them (Dorenbos, J. Mater. Chem. C 11, 8129, 2023), and least so beside Ti, V or S. The 4f levels lie outside that gap, though they may lie just inside the true one.", "Before rounding, the two costs add up to 15.1 eV. Of that, 2.1 eV is the bands' gap, and +5.1 eV comes from Hund's rules and spin–orbit coupling. The other 7.8 eV is mostly the screened repulsion U between evenly spread 4f electrons, and partly the Fermi level's shift as the other bands fill or empty.", "Leaving the ion in an excited multiplet gives further strong peaks, which cost up to 0.6 eV more in photoemission (for the strongest peak)."]}, "run_times": {"this_calculation": ["Elk, PBEsol all-electron ground state with f electrons in the core, 3 runs (60 atoms): 2.5 to 3.5 h each on 16 vCPUs, summing to 9.1 h."]}}